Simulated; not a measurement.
{"formula": "SrCa2Se3", "space_group": "P-3m1", "property": "point defect", "of": {"defect": "Cr on Ca's site"}, "method": {"name": "r²SCAN+rVV10 supercell at one k-point, searched from several starting structures in PBEsol, corrected for its size, and set against HSE06's band edges", "program": "VASP 6.6.1, with our DFT code for the band edges and the permittivity, and pydefect 0.10.1 for the correction", "known_error": "Twenty-nine levels of Ti to Cu, nearly all in tetrahedral semiconductors, were 0.2 eV from measured ones on average, but both in gaps of over 3.5 eV were 0.8 too high; formation energies were 0.5 eV off for Schottky and Frenkel pairs, nearly all in halides, and a like calculation of neutral oxygen vacancies was 0.8 eV off."}, "notes": ["Charges from +4 to −2 were calculated, in a supercell of 54 atoms whose images lie 12.8 Å apart. There, at one mean-value k-point, away from Γ, VASP relaxed 40 defect structures with PBEsol, and then, with r²SCAN+rVV10, the best at each charge that the defect held. A relaxation stops, often at its first step in the second functional, once it is predicted to gain under 4 meV more in the first or 8 meV in the second, and that gain is counted. One that runs out of steps may have up to 50 meV left. The size correction (after Kumagai and Oba) uses a static permittivity of 10.6 to 10.7 by axis.", "Where Cr has a partly filled d or f shell, its levels are less sure, since r²SCAN misplaces such a shell.", "Only the nearest neighbours are listed, so longer bonds may be left out.", "The remaining notes are on the crystal's structure and ground state.", "The gap in r²SCAN+rVV10 is typically 20 to 30% too narrow, by our tests."], "caution": "Some of these results are doubtful; see the notes after them.", "values": {"stable_charges": null, "transition_levels": null, "formation_energy_with_fermi_level_at_valence_band_top_eV": null, "formation_energy_with_fermi_level_in_mid_gap_eV": null}, "structure": {"cell": {"a": 4.255, "c": 10.437}, "sites": [["Sr", "1a", 0, 0, 0], ["Ca", "2d", "1/3", "2/3", 0.3388], ["Se", "1b", 0, 0, 0.5], ["Se", "2d", "1/3", "2/3", 0.8217]], "relaxed_in": "r²SCAN+rVV10", "starting_structure": "a calculated one from the Open Quantum Materials Database"}, "ground_state": {"method": "r²SCAN+rVV10", "program": "our DFT code", "energy_above_hull_meV_per_atom": 9, "magnetic_order": "none"}, "notes_on_the_results": {"notes": ["The band edges are HSE06's, by our DFT code, 3.0 eV apart. Aligned by the mean electrostatic potential, HSE06's valence-band top lies 0.30 eV below r²SCAN+rVV10's, and its conduction-band bottom 0.20 eV above r²SCAN+rVV10's, whose gap is 2.46 eV with the supercell's settings. Unless it is said below, a deep level stays put while those edges move, so its depth changes by that edge's shift.", "The defect's levels aren't settled, since at a charge of +2 a run didn't finish or didn't settle.", "The study goes on without counting those runs of the defect, so none of the numbers below is settled. That leaves no calculated state at a charge of +2, though one there may be stable. It may lie far lower, so any formation energy below may be far too high, and any charge beyond those that were calculated is a guess. As the Fermi level rises through the gap, the defect's charge goes from +1 to 0, then −1. (+1/0) lies 1.34 eV above the valence-band top and 1.62 eV below the conduction-band bottom. (0/−1) lies 2.41 eV above the valence-band top and 0.56 eV below the conduction-band bottom.", "At a charge of +1, with three unpaired electrons and 92% of the atoms' spin on one Cr, it has 6 Se at 2.71 Å, where Ca had 6 Se at 2.98 Å. At a charge of 0, with four unpaired electrons and 97% of the atoms' spin on one Cr, it has 6 Se at 2.70 to 2.94 Å, where Ca had 6 Se at 2.98 Å. At a charge of −1, with five unpaired electrons and 98% of the atoms' spin on one Cr, it has 6 Se at 2.90 to 3.00 Å, where Ca had 6 Se at 2.98 Å.", "Formation energy, not settled: 0.90 eV with the Fermi level in mid-gap (−0.44 eV at the valence-band top and 0.35 eV at the conduction-band bottom), under the conditions of growth that favour the defect most, with chemical potentials, counted from the elements at 0 K, of 0.00 eV for Cr and −3.23 eV for Ca, in equilibrium with elemental Cr, solid CaSe from the Materials Project and solid Cr₃Se₄ from the Materials Project. Where the energy is below zero, the defect would form until it had moved the Fermi level. These energies put the crystal 9 meV per atom above its competing phases of other formulas, which is within the functional's error, so it is taken as level with them, which narrows the chemical potentials' range or fixes them.", "At a charge of +1 the defect can capture an electron from the conduction-band bottom, which frees 1.62 eV. Its luminescence isn't settled, since its levels aren't, so these numbers are only for information. The atoms then move, by 4.1 amu^½ Å in mass-weighted distance, and give 0.65 eV to phonons, so the emission peaks at 0.98 eV. Of that relaxation, 0.19 eV is the correction for the cell's size, mostly for the ions' polarisation beyond it. The motion and its forces are only those within the cell. By the forces that set off that motion, the phonons' mean energy is 19 meV, and so the Huang–Rhys factor is 34. That makes the band 0.26 eV wide at half its height in the cold, and 0.44 eV at 300 K. The two states' parabolas cross 0.37 eV up, which is the classical barrier to capture without light. Any error in HSE06's gap passes into these energies."]}, "run_times": {"this_property": ["Our DFT code, r²SCAN single point, 2 runs (6 atoms): 6 s (81 k-points) and 8 s (243 k-points) on 4 vCPUs (AMD EPYC).", "Our DFT code, r²SCAN single point with band energies, 2 runs (6 atoms, 81 k-points): 7 s (bands at 11 k-points) and 13 s (bands at 58 k-points) on 4 vCPUs (AMD EPYC).", "Our DFT code, HSE06 single point with band energies (6 atoms, 81 k-points, bands at 1 k-point): 24 s on 16 vCPUs (AMD EPYC).", "Our DFT code, r²SCAN single point with band energies (6 atoms, 144 k-points, bands at 4 k-points): 8 s on 4 vCPUs (Intel Xeon).", "Our DFT code, r²SCAN DFPT Γ-point phonons, permittivity and Born charges with their ground state (6 atoms, 81 k-points, further k-points of its own for the field's response): 14 s on 16 vCPUs (AMD EPYC).", "pydefect, finite-size charge corrections, 41 runs: 2 to 3 s each on 4 vCPUs, summing to 89 s.", "Its runs, timed or not, include those on the perfect crystal, and any on an element, but not those behind its hull of competing phases."]}}